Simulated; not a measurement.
{"formula": "Ca13Rh2", "space_group": "P-1", "property": "surface energy and work function", "of": {"face": "(1 0 -3)", "termination": "Ca13Rh2, with Ca13Rh2 at 2.80 Å beneath it as cut"}, "method": {"name": "r²SCAN on a slab", "program": "dft", "known_error": "In our r²SCAN tests, work functions were 0.2 eV too low on average and up to 0.7 (37 faces of 16 crystals), and five elements' mean surface energies within 21% of measurement; compounds' are untested."}, "notes": ["The surface stress is rough: in our test on one face of a metal, it went from 0.8 to 1.9 N/m with the mesh and the thickness.", "The cut breaks 24.0 Ca–Ca (3.87 to 4.03 Å) and 2.0 Ca–Rh (2.75 to 2.81 Å) bonds per nm², for the two new faces together.", "The slab is bare and stoichiometric. A learned potential (PET-OMat) chose its cut and starting positions, from which r²SCAN relaxed it. A reconstruction may have been missed, and no other thickness was tried."], "structure": {"cell": {"a": 6.852, "b": 8.876, "c": 10.484, "alpha": 65.03, "beta": 83.72, "gamma": 82.32}, "sites": [["Ca", "1a", 0, 0, 0], ["Ca", "2i", 0.0814, 0.8505, 0.6933], ["Ca", "2i", 0.147, 0.6958, 0.3833], ["Ca", "2i", 0.2305, 0.5403, 0.0763], ["Ca", "2i", 0.3052, 0.3799, 0.7685], ["Ca", "2i", 0.38, 0.2285, 0.4659], ["Ca", "2i", 0.4645, 0.0734, 0.1559], ["Rh", "2i", 0.1935, 0.1147, 0.7309]], "relaxed_in": "r²SCAN", "starting_structure": "a calculated one from the Alexandria database", "slab": {"atoms": 60, "thickness_A": 11.2, "surface_cell": {"a": 8.88, "b": 23.05, "gamma": 94.2}}}, "values": {"surface_energy_J_per_m2": 0.53, "work_function_eV": 2.87, "tensile_surface_stress_averaged_over_directions_N_per_m": 0.3, "outer_atoms_move_out_from_slab_middle_A": {"Rh": -0.23, "Ca": {"least": -0.16, "greatest": 0.01}}}, "ground_state": {"method": "r²SCAN", "program": "dft", "energy_above_hull_meV_per_atom": 6, "magnetic_order": "none"}, "notes_on_the_results": {"notes": ["Another cut of this face gives 0.55 J/m²."]}, "run_times": {"this_property": ["The learned potential PET-OMat, first guess at the structure, which DFT may not use (15 atoms): 9 s on 4 vCPUs (AMD EPYC).", "The learned potential PET-OMat, screening and relaxations of candidate slabs, 4 runs (at most 112 atoms): from 32 s (1 face) to 6.2 min (20 faces) on 16 vCPUs, summing to 8.0 min.", "r²SCAN relaxation in a fixed cell, 5 runs (cell with vacuum, 4 steps): from 67 s (30 atoms, 16 k-points) to 2.8 min (60 atoms, 10 k-points) on 16 vCPUs (AMD EPYC), summing to 9.9 min.", "r²SCAN single point, 8 runs: from 53 s (15 atoms, 432 k-points) to 3.1 min (60 atoms, 20 k-points, cell with vacuum) on 16 vCPUs, summing to 15 min.", "Together these used 8.7 vCPU-hours.", "These runs were for 5 cuts of its faces together."]}}